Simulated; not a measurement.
{"formula": "AcGaWO6", "space_group": "P312", "property": "refractive index and optical absorption", "method": {"name": "r²SCAN by independent particles, moved to HSE06's gap, without excitons, local fields, phonons or spin–orbit coupling", "program": "dft", "known_error": "In our tests on 54 crystals with direct gaps over 1.2 eV, it missed the refractive index measured below the gap by 3% on average, while Abbe numbers were about a quarter too high, and absorption near the edge was often only half the measured."}, "notes": ["If p, d or f levels of W form a band edge, spin–orbit coupling mixes them, which can brighten a weak or forbidden transition, though not one that parity forbids, and can shrink the spread between polarisations.", "The onsets share the error of HSE06's gap. In our tests on 35 oxides of early transition metals to which it gave over 4 eV, HSE06's gap was always wider than the measured one, mostly an edge of absorption, by 1.0 eV on average.", "Coordinates of k are in the reciprocal axes of the conventional cell.", "The remaining notes are on the crystal's structure and ground state.", "In a wide-gap oxide of Ti, V, Nb, Ta, Mo or W, the gap in r²SCAN is typically 0 to 15% below the measured edge of absorption, by our tests.", "With spin–orbit coupling a gap in r²SCAN is usually too narrow, so it needn't be nearer the real one than the gap without."], "caution": "Some of these results are doubtful; see the notes after them.", "structure": {"cell": {"a": 5.191, "c": 5.333}, "sites": [["Ga", "1a", 0, 0, 0], ["Ac", "1d", "1/3", "2/3", 0.5], ["W", "1e", "2/3", "1/3", 0], ["O", "6l", 0.3415, 0.0556, 0.2052]], "relaxed_in": "r²SCAN", "starting_structure": "a calculated one from the Alexandria database"}, "values": {"refractive_index_at_long_wavelengths": 2.04, "electronic_permittivity": 4.17, "refractive_index_at_589_nm": 2.09, "refractive_index_at_589_nm_by_polarisation": {"across c": 2.1, "along c": 2.07}, "birefringence_at_long_wavelengths": 0.027, "birefringence_at_589_nm": 0.03, "abbe_number": 27, "onset_of_direct_absorption_at_1_per_μm_eV": 4.49, "onset_above_band_gap_eV": 0.36, "onset_of_direct_absorption_at_10_per_μm_eV": 5.06, "direct_absorption_at_589_nm_per_μm": 0, "efficiency_of_an_ideal_solar_cell_0.5_μm_thick_by_direct_absorption_percent": 0.0}, "ground_state": {"method": "r²SCAN", "program": "dft", "energy_above_hull_meV_per_atom": 64, "magnetic_order": "none"}, "notes_on_the_results": {"notes": ["Every transition is moved up by 1.05 eV, which makes the least direct gap 4.26 eV, as in HSE06. The band gap in HSE06 is 4.14 eV, and without phonons nothing is absorbed between the two.", "The transition across r²SCAN's least direct gap, at a point near k = (0.06, 0, 0), is weak: its Kane energy 2|p|²/m is 0.06 eV, as a mean over polarisations (0.10 across c and 0.00 along c). The first transition at that point whose mean Kane energy is 1 eV or more lies 1.17 eV higher.", "Some polarisation reaches 1 per μm at 4.39 eV, and at 4.77 eV all of them do, a spread of 0.39 eV. By axis, it is first reached at 4.39 eV across c and 4.77 eV along c.", "Up to 11 eV, the mean ε₂, smoothed by 0.1 eV, has a peak of 7.4 at 5.8 eV.", "Spin–orbit coupling, which is left out, narrows the least direct gap by 0.15 eV, and may move the onsets by as much."]}, "run_times": {"this_property": ["HSE06 single point with band energies (9 atoms, 4×4×4 k-mesh, bands at 3 k-points): 22 s on 16 vCPUs (AMD EPYC).", "r²SCAN single point with independent-particle optics, 2 runs (9 atoms, 150 k-points): 32 s (1 k-point for the optics, 32 empty bands) and 27 min (45 empty bands, k·p interpolation between the k-points) on 4 vCPUs (Intel Xeon).", "Together these used 2.0 vCPU-hours."]}}